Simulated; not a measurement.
{"formula": "SrSn4", "space_group": "Imma", "property": "relaxed structure and formation energy", "method": {"name": "r²SCAN", "program": "dft", "known_error": "On alloys and other crystals with few anions or none in our tests, it missed measured formation enthalpies by 0.05 eV per atom and volumes by 1.5% on average. Its competing phases and elements may have used any of our builds. Put on one zero, their energies agreed within 0.13 meV per atom in nine of ten, but about one magnetic run in fifty ended in another state."}, "notes": ["A learned potential took the relaxation's first steps, and DFT finished it. No distortion of lower symmetry was looked for, except any that an order of spins or orbitals brings, so the crystal may be unstable against one.", "The values with spin–orbit coupling rest on a further run, with no atom moved. All the others leave it out.", "The hull is built from a list of measured and predicted phases of these elements, in the same method. Most of those were relaxed by a learned potential and then loosely by DFT, which in a few left the potential's cell as it was.", "The states at the Fermi level are averaged over about 0.1 eV.", "A label such as Sn1 counts that element's sites, in the structure's order.", "The formation energy is relative to fcc Sr (ferromagnetic in r²SCAN, unlike the real metal; the moments lower that metal by about 8 meV per Sr atom) and grey Sn.", "r²SCAN puts grey tin, the reference for Sn, about 0.1 eV per atom too far below white tin, the metal (against the real difference in Mehl et al., arXiv:2010.07168). So a metal's formation energy can be about 0.1 eV too high for each Sn atom, as our fit to measured intermetallics also finds, with a wide scatter. That changes its energy above the hull only where elemental Sn is a competing phase."], "values": {"formation_energy_eV_per_atom": -0.273, "energy_above_hull_meV_per_atom": 90, "cohesive_energy_eV_per_atom": 3.24, "band_gap_eV": 0.0, "states_at_fermi_level_per_eV_per_atom": 0.44, "unenhanced_sommerfeld_coefficient_mJ_per_K2_per_mol_of_atoms": 1.04, "density_g_per_cm3": 6.44, "volume_Å3_per_atom": 29.02, "magnetic_order": "none", "formation_energy_with_spin_orbit_eV_per_atom": -0.271, "band_gap_with_spin_orbit_eV": 0.0, "states_at_fermi_level_with_spin_orbit_per_eV_per_atom": 0.44, "dimensions_of_bonding": 3, "is_polar": false, "nearest_neighbours_Å": {"Sn–Sn": 2.88, "Sr–Sn": 3.42}, "neighbours": {"Sr": "13 Sn at 3.42 to 3.78 Å", "Sn1": "8 Sn (2 at 3.29, 4 at 3.33 and 2 at 3.53 Å) and 4 Sr at 3.64 Å", "Sn2": "8 Sn (4 at 3.33 and 4 at 3.35 Å) and 3 Sr (1 at 3.53 and 2 at 3.58 Å)", "Sn3": "6 Sn at 2.88 to 3.35 Å and 3 Sr (2 at 3.42 and 1 at 3.78 Å)"}, "lowest_mixture_of_other_formulas": [{"formula": "SrSn2", "space_group": "P6_3mc", "share_of_atoms": 0.6, "formation_energy_eV_per_atom": -0.604, "structure_is_by_analogy": true}, {"formula": "Sn", "share_of_atoms": 0.4}], "energy_above_that_mixture_meV_per_atom": 90}, "measured": ["Measured on SrSn4 (Cmcm): Sommerfeld coefficient 1.94 mJ/(K² mol of atoms) (roughly, from the low-temperature heat capacity, on a single crystal).", "Measured on SrSn4 (Cmcm): band gap 0 eV (a metal, no gap).", "Measured on SrSn4 (Cmcm): volume 28.32 Å³/atom (293 K, diffraction)."], "structure": {"cell": {"a": 4.838, "b": 7.06, "c": 16.993}, "sites": [["Sr", "4e", 0, 0.25, 0.3782], ["Sn", "4a", 0, 0, 0], ["Sn", "4e", 0, 0.25, 0.5857], ["Sn", "8h", 0, 0.0459, 0.8074]], "relaxed_in": "r²SCAN", "before_relaxation": {"source": "a calculated one from the Alexandria database", "space_group": "Imma", "cell": {"a": 4.91, "b": 7.017, "c": 17.028}, "sites": [["Sr", "4e", 0, 0.25, 0.3782], ["Sn", "4a", 0, 0, 0], ["Sn", "4e", 0, 0.25, 0.5865], ["Sn", "8h", 0, 0.0419, 0.8062]]}}, "notes_on_the_results": {"notes": ["Another structure of this formula, a measured one (COD 4312755) in space group Cmcm, lies 21 meV per atom below the crystal. That structure has a formation energy of −0.293 eV per atom and 29.0 Å³ per atom, and is listed with 10 atoms in its primitive cell. On its own mesh of k-points, that structure's gap is zero in r²SCAN.", "No moments survive from a start with parallel spins."]}, "run_times": {"relaxation_and_ground_state": ["The learned potential PET-MAD, first guess at the structure, which DFT may not use (10 atoms): 9 s on 4 vCPUs (AMD EPYC).", "r²SCAN single point, 4 runs (10 atoms): from 6 s (135 k-points, light settings) to 25 s (320 k-points) on 4 vCPUs (AMD EPYC), summing to 67 s.", "r²SCAN relaxation (10 atoms, 160 k-points, 6 steps): 12 s on 16 vCPUs (AMD EPYC).", "r²SCAN single point with band energies (10 atoms, 200 k-points, bands at 142 k-points): 11 s on 16 vCPUs (AMD EPYC).", "r²SCAN single point with density of states (10 atoms, 72 k-points, 576-point k-mesh for the density of states): 11 s on 16 vCPUs (AMD EPYC).", "r²SCAN+SOC single point with density of states (10 atoms, 72 k-points, 576-point k-mesh for the density of states): 36 s on 16 vCPUs (AMD EPYC).", "Together these used 24 vCPU-minutes."]}}